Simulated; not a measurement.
{"material": "amorphous Ga₂O₃ on Si₃Ge", "family": "amorphous insulators on silicon, germanium and other cubic channels", "design": {"channel": "Si3Ge", "host": "Ga", "guest": null, "share": 0.2, "nitrogen": 0}, "what": "one periodic stack of amorphous Ga₂O₃ and Si₃Ge(001), with two interfaces", "formula": "Ga56Ge24O100Si64", "method": "A stack is periodic, with two abrupt interfaces on Si₃Ge(001), and has no native oxide, interlayer, hydrogen or fixed charge. The insulator has just enough extra anions to take the electrons of the faces' cut bonds. The channel is an unstrained, ordered cell of eight atoms, and not a random alloy. The insulator was melted and quenched between the faces by the learned potential PET-MAD, with every mass set to 25 u, under restraints that keep the channel whole, its back bonds free of anions, the anions apart and the film unpolarised. Then r²SCAN relaxed it for up to about eight steps at one k-point, with the channel's inner planes held, and lined up the two sides by the potentials at their atoms. The insulator's edges are medians over 6 cells of the glass alone, which PET-MAD quenched and r²SCAN relaxed. They are from PBE0 with 1/ε∞ of exact exchange, in one snapshot of PET-MAD's zero-point and 300 K vibrations. The channel's edges are HSE06's at r²SCAN's lattice, with the valence edge raised as spin–orbit coupling raises r²SCAN's. The code is our DFT code, but for the channel's lattice and spin–orbit shift and the glass's ε∞, which are VASP's.", "check_against_measurements": {"summary": "This method failed its check, against internal photoemission from one group on 12 channels and photoemission from seven groups on silicon. Between channels, a change in the insulator's conduction edge over the channel's valence edge was 0.68 eV off (root mean square), where 0.5 was allowed and predicting no change gives 0.70. A change of insulator was 0.69 eV off for electrons, against 0.64, and 0.87 for holes, against 0.92. Without silica, both were about twice as far off as predicting no change. Against internal photoemission, the conduction edges of insulators other than silica lay 0.5 eV too low on silicon, on average, and 0.5 eV too high on germanium. Barriers for holes were 0.7 eV too high on average, and Al₂O₃'s and HfO₂'s on silicon 0.9 to 2.3 eV too high. Nine of the alloy channels weren't compared, SiGe among them. The channel's gap, which the barrier for electrons subtracts, is unchecked, as are the density, the permittivity and the bonds.", "properties": {}}, "caveats": ["The potential feels no long-range field, and it sets where the ions near the interface end up, and so the interface's dipole. Melting eight pairs again in r²SCAN moved their mean barriers by up to 0.7 eV, and the standard errors leave that out.", "A stack has a gap if r²SCAN gives it over 0.3 eV at its one k-point. The others are averaged in, and the mean is unsound if they are the majority.", "By our own rule, a cell is partly crystallised if its cations' strongest Bragg peak is over half a perfect crystal's. Glassy ones have 0.15 to 0.4 of it, and some lie between.", "The hybrid's gaps of these glasses can miss those of real films by about 2 eV either way. Silica's is 9.9 eV against a measured 8.9 (Afanas'ev and Stesmans, 2000)."], "this_stack": {"electron_barrier_ev": null, "hole_barrier_ev": null, "r2scan_gap_at_one_k_point_ev": 0.097}, "mean_of_all_stacks": {"electron_barrier_ev": null, "hole_barrier_ev": null, "percent_with_a_gap": 10.0}, "partly_crystallised": false, "strongest_bragg_peak_of_the_cations": 0.207, "mean_atom_of_the_channel_faces": {"bonds_to_insulator_anions": 2.062, "bonds_to_insulator_cations": 0.0, "bonds_along_the_face": 0.0, "share_with_under_four_bonds": 0.0}, "largest_force_left_ev_angstrom": 0.11, "quench_ps": 14.7, "structure_from_learned_potential": {"lattice_angstrom": [[10.99, 0.0, 0.0], [0.0, 10.99, 0.0], [0.0, 0.0, 33.336]], "sites_fractional": [["Si", 0.9855, 0.9822, 0.4136], ["Si", 0.257, 0.2837, 0.4114], ["Si", 0.9949, 0.5632, 0.4292], ["Si", 0.2341, 0.7067, 0.4163], ["Si", 0.5206, 0.016, 0.4175], ["Si", 0.7253, 0.2234, 0.4168], ["Si", 0.4786, 0.4714, 0.4125], ["Si", 0.7763, 0.7848, 0.4095], ["Ge", 0.1065, 0.3859, 0.372], ["Si", 0.3731, 0.1258, 0.3767], ["Ge", 0.1253, 0.8606, 0.3755], ["Si", 0.3806, 0.6216, 0.3723], ["Ge", 0.6224, 0.3637, 0.373], ["Si", 0.8775, 0.1275, 0.3739], ["Ge", 0.6234, 0.8825, 0.371], ["Si", 0.879, 0.6292, 0.3724], ["Si", 0.9984, 0.2492, 0.3304], ["Ge", 0.2501, 0.9976, 0.3332], ["Si", 0.0016, 0.7475, 0.3297], ["Ge", 0.2486, 0.4994, 0.3302], ["Si", 0.4946, 0.2443, 0.3306], ["Ge", 0.7535, 0.0058, 0.3296], ["Si", 0.5002, 0.7506, 0.331], ["Ge", 0.7499, 0.4985, 0.332], ["Si", 0.1236, 0.1264, 0.2885], ["Si", 0.3764, 0.3736, 0.2885], ["Si", 0.1236, 0.6264, 0.2885], ["Si", 0.3764, 0.8736, 0.2885], ["Si", 0.6236, 0.1264, 0.2885], ["Si", 0.8764, 0.3736, 0.2885], ["Si", 0.6236, 0.6264, 0.2885], ["Si", 0.8764, 0.8736, 0.2885], ["Si", 0.9986, 0.0014, 0.2482], ["Si", 0.2514, 0.2486, 0.2482], ["Si", 0.9986, 0.5014, 0.2482], ["Si", 0.2514, 0.7486, 0.2482], ["Si", 0.4986, 0.0014, 0.2482], ["Si", 0.7514, 0.2486, 0.2482], ["Si", 0.4986, 0.5014, 0.2482], ["Si", 0.7514, 0.7486, 0.2482], ["Ge", 0.1236, 0.3736, 0.207], ["Si", 0.3764, 0.1264, 0.207], ["Ge", 0.1236, 0.8736, 0.207], ["Si", 0.3764, 0.6264, 0.207], ["Ge", 0.6236, 0.3736, 0.207], ["Si", 0.8764, 0.1264, 0.207], ["Ge", 0.6236, 0.8736, 0.207], ["Si", 0.8764, 0.6264, 0.207], ["Si", 0.9986, 0.2486, 0.1648], ["Ge", 0.2514, 0.0014, 0.1648], ["Si", 0.9986, 0.7486, 0.1648], ["Ge", 0.2514, 0.5014, 0.1648], ["Si", 0.4986, 0.2486, 0.1648], ["Ge", 0.7514, 0.0014, 0.1648], ["Si", 0.4986, 0.7486, 0.1648], ["Ge", 0.7514, 0.5014, 0.1648], ["Si", 0.1236, 0.1264, 0.1236], ["Si", 0.3764, 0.3736, 0.1236], ["Si", 0.1236, 0.6264, 0.1236], ["Si", 0.3764, 0.8736, 0.1236], ["Si", 0.6236, 0.1264, 0.1236], ["Si", 0.8764, 0.3736, 0.1236], ["Si", 0.6236, 0.6264, 0.1236], ["Si", 0.8764, 0.8736, 0.1236], ["Si", 0.0029, 0.9964, 0.0819], ["Si", 0.2567, 0.2445, 0.0822], ["Si", 0.0002, 0.5004, 0.0819], ["Si", 0.2493, 0.749, 0.0825], ["Si", 0.4995, 0.0011, 0.0843], ["Si", 0.7535, 0.2489, 0.0835], ["Si", 0.5033, 0.4972, 0.0818], ["Si", 0.7542, 0.7455, 0.0818], ["Ge", 0.1246, 0.3636, 0.0423], ["Si", 0.3875, 0.1256, 0.0405], ["Ge", 0.1235, 0.8694, 0.0378], ["Si", 0.3783, 0.6249, 0.0429], ["Ge", 0.6318, 0.3714, 0.0395], ["Si", 0.8786, 0.1245, 0.0435], ["Ge", 0.6194, 0.8701, 0.0444], ["Si", 0.8815, 0.628, 0.0383], ["Si", 0.9873, 0.2546, 0.0005], ["Ge", 0.2795, 0.9793, 0.9982], ["Si", 0.023, 0.7241, 0.9938], ["Ge", 0.2365, 0.51, 0.0011], ["Si", 0.5332, 0.2261, 0.998], ["Ge", 0.7342, 0.0115, 0.0037], ["Si", 0.4846, 0.7622, 0.0021], ["Ge", 0.7819, 0.4779, 0.994], ["O", 0.1774, 0.6344, 0.8952], ["Ga", 0.633, 0.6168, 0.4772], ["O", 0.0302, 0.3901, 0.9051], ["O", 0.2597, 0.0823, 0.5181], ["Ga", 0.7871, 0.5179, 0.5718], ["Ga", 0.9317, 0.406, 0.8145], ["O", 0.6255, 0.1179, 0.4294], ["O", 0.3198, 0.521, 0.7035], ["O", 0.1231, 0.6179, 0.9881], ["Ga", 0.9108, 0.6821, 0.5112], ["O", 0.7721, 0.3784, 0.6999], ["Ga", 0.1861, 0.2842, 0.8181], ["O", 0.4666, 0.9484, 0.4565], ["O", 0.7758, 0.1469, 0.824], ["O", 0.8083, 0.3223, 0.7743], ["Ga", 0.5863, 0.6612, 0.6286], ["O", 0.6281, 0.1216, 0.9829], ["Ga", 0.0384, 0.7492, 0.8971], ["Ga", 0.7158, 0.4149, 0.6482], ["Ga", 0.8816, 0.4769, 0.9025], ["O", 0.2977, 0.3473, 0.5711], ["Ga", 0.7348, 0.1169, 0.8797], ["O", 0.9883, 0.7669, 0.7248], ["O", 0.2451, 0.0426, 0.9526], ["Ga", 0.9209, 0.3721, 0.7268], ["O", 0.4166, 0.3533, 0.6372], ["Ga", 0.4232, 0.2155, 0.8666], ["O", 0.6924, 0.6821, 0.5862], ["O", 0.1765, 0.8674, 0.888], ["O", 0.6627, 0.5544, 0.7506], ["Ga", 0.5665, 0.5564, 0.7991], ["Ga", 0.3005, 0.1792, 0.5583], ["O", 0.1875, 0.6302, 0.7666], ["O", 0.3659, 0.3796, 0.4236], ["O", 0.8553, 0.1865, 0.906], ["O", 0.9795, 0.4406, 0.4619], ["Ga", 0.5625, 0.6752, 0.9145], ["Ga", 0.0085, 0.5153, 0.6448], ["O", 0.3539, 0.2375, 0.8154], ["O", 0.4015, 0.9409, 0.6065], ["O", 0.3857, 0.8586, 0.9849], ["O", 0.8527, 0.4845, 0.6258], ["O", 0.9448, 0.667, 0.4594], ["O", 0.645, 0.6877, 0.8213], ["Ga", 0.4513, 0.4344, 0.6833], ["Ga", 0.1861, 0.4604, 0.8983], ["O", 0.811, 0.4124, 0.8525], ["O", 0.7647, 0.5501, 0.5087], ["O", 0.06, 0.0369, 0.451], ["Ga", 0.0206, 0.6506, 0.7647], ["O", 0.0499, 0.9751, 0.674], ["Ga", 0.4052, 0.3454, 0.7746], ["O", 0.6334, 0.4512, 0.5937], ["O", 0.0821, 0.2812, 0.5252], ["O", 0.8086, 0.9365, 0.9648], ["O", 0.0384, 0.4596, 0.6968], ["O", 0.1928, 0.2645, 0.4573], ["O", 0.4062, 0.5118, 0.7884], ["Ga", 0.323, 0.6696, 0.7335], ["Ga", 0.8145, 0.7139, 0.8499], ["O", 0.7686, 0.2874, 0.4584], ["Ga", 0.1269, 0.3941, 0.4861], ["O", 0.6657, 0.7601, 0.6689], ["Ga", 0.0168, 0.2146, 0.9093], ["Ga", 0.8328, 0.3977, 0.491], ["O", 0.595, 0.2262, 0.8697], ["Ga", 0.2018, 0.4883, 0.5674], ["O", 0.9799, 0.7608, 0.9493], ["O", 0.2835, 0.7446, 0.4608], ["O", 0.1985, 0.1448, 0.6044], ["O", 0.893, 0.3606, 0.9883], ["O", 0.4834, 0.3022, 0.9609], ["O", 0.9214, 0.1577, 0.6066], ["O", 0.3898, 0.0553, 0.8804], ["Ga", 0.7745, 0.1251, 0.6292], ["O", 0.7122, 0.7274, 0.8976], ["O", 0.5715, 0.9332, 0.5393], ["Ga", 0.9374, 0.0584, 0.7049], ["Ga", 0.242, 0.3044, 0.6278], ["Ga", 0.264, 0.5687, 0.8137], ["O", 0.8452, 0.355, 0.5448], ["Ga", 0.6481, 0.9331, 0.6692], ["O", 0.2111, 0.8637, 0.6317], ["O", 0.4737, 0.1769, 0.5731], ["O", 0.1736, 0.447, 0.8387], ["O", 0.8256, 0.8262, 0.5265], ["Ga", 0.8957, 0.1616, 0.7836], ["O", 0.6666, 0.9978, 0.6154], ["O", 0.0505, 0.1925, 0.9628], ["O", 0.6639, 0.9739, 0.8929], ["O", 0.2781, 0.4722, 0.95], ["O", 0.3353, 0.7057, 0.83], ["O", 0.2632, 0.7926, 0.7011], ["O", 0.0107, 0.898, 0.5903], ["Ga", 0.8646, 0.8426, 0.7589], ["Ga", 0.5362, 0.3117, 0.6001], ["O", 0.4826, 0.7213, 0.7472], ["O", 0.2203, 0.2754, 0.6799], ["O", 0.9078, 0.7341, 0.7988], ["O", 0.7027, 0.7286, 0.4464], ["Ga", 0.1211, 0.1285, 0.492], ["O", 0.3303, 0.8092, 0.534], ["O", 0.6668, 0.2542, 0.6339], ["O", 0.9348, 0.6108, 0.8723], ["Ga", 0.4587, 0.8587, 0.5011], ["O", 0.5881, 0.3809, 0.7993], ["Ga", 0.9495, 0.2245, 0.5566], ["O", 0.9645, 0.2074, 0.7293], ["Ga", 0.3755, 0.8686, 0.6613], ["O", 0.2058, 0.6612, 0.5777], ["Ga", 0.1012, 0.8045, 0.6799], ["O", 0.5616, 0.6888, 0.9692], ["O", 0.5056, 0.3407, 0.7274], ["O", 0.0603, 0.7824, 0.5231], ["O", 0.4269, 0.7172, 0.6292], ["O", 0.1874, 0.5294, 0.5132], ["O", 0.9386, 0.6122, 0.5622], ["O", 0.5285, 0.9393, 0.8166], ["O", 0.4509, 0.8005, 0.8978], ["O", 0.1423, 0.5896, 0.427], ["O", 0.9669, 0.492, 0.7693], ["O", 0.1231, 0.4341, 0.6137], ["Ga", 0.227, 0.0276, 0.8992], ["Ga", 0.7861, 0.8683, 0.917], ["Ga", 0.5742, 0.8138, 0.7883], ["Ga", 0.3244, 0.7922, 0.5893], ["O", 0.7865, 0.0396, 0.6791], ["O", 0.2331, 0.3472, 0.7637], ["Ga", 0.0464, 0.7268, 0.5883], ["O", 0.0176, 0.2589, 0.8113], ["O", 0.8718, 0.8906, 0.426], ["O", 0.7718, 0.5077, 0.9417], ["Ga", 0.6967, 0.2993, 0.8313], ["Ga", 0.1124, 0.006, 0.621], ["Ga", 0.297, 0.7499, 0.8802], ["Ga", 0.1939, 0.3993, 0.7132], ["Ga", 0.5101, 0.9367, 0.8706], ["O", 0.9033, 0.8476, 0.8763], ["O", 0.5024, 0.5326, 0.8979], ["Ga", 0.667, 0.3853, 0.7444], ["O", 0.5568, 0.7191, 0.5124], ["O", 0.4952, 0.9487, 0.688], ["O", 0.7008, 0.8212, 0.748], ["Ga", 0.429, 0.4196, 0.9282], ["O", 0.5363, 0.5056, 0.4558], ["O", 0.1412, 0.1564, 0.8763], ["O", 0.9763, 0.081, 0.5255], ["Ga", 0.6307, 0.6867, 0.7178], ["Ga", 0.5282, 0.0193, 0.5842], ["O", 0.0358, 0.6837, 0.6436], ["Ga", 0.9626, 0.9228, 0.5372], ["O", 0.3336, 0.3387, 0.8907], ["Ga", 0.2108, 0.7103, 0.5092], ["Ga", 0.6705, 0.7971, 0.546], ["O", 0.9082, 0.0036, 0.7583], ["O", 0.589, 0.5319, 0.6689]]}, "structure_after_r2scan": {"lattice_angstrom": [[10.99, 0.0, 0.0], [0.0, 10.99, 0.0], [0.0, 0.0, 33.336]], "sites_fractional": [["Si", 0.9826, 0.9856, 0.4131], ["Si", 0.2589, 0.2847, 0.4135], ["Si", 0.987, 0.574, 0.4303], ["Si", 0.2248, 0.7077, 0.4151], ["Si", 0.5175, 0.0181, 0.4174], ["Si", 0.7218, 0.2253, 0.4164], ["Si", 0.4772, 0.475, 0.4121], ["Si", 0.7742, 0.7876, 0.4092], ["Ge", 0.1213, 0.3743, 0.3677], ["Si", 0.3701, 0.1266, 0.3764], ["Ge", 0.1222, 0.8643, 0.3755], ["Si", 0.379, 0.6262, 0.3733], ["Ge", 0.6192, 0.3651, 0.3729], ["Si", 0.8739, 0.1296, 0.3746], ["Ge", 0.6196, 0.8835, 0.3706], ["Si", 0.8752, 0.6288, 0.3717], ["Si", 0.9938, 0.2469, 0.3299], ["Ge", 0.249, 0.9975, 0.3327], ["Si", 0.001, 0.7478, 0.3299], ["Ge", 0.2526, 0.5043, 0.3295], ["Si", 0.4935, 0.2445, 0.3306], ["Ge", 0.7528, 0.0063, 0.3296], ["Si", 0.499, 0.7503, 0.3305], ["Ge", 0.748, 0.4971, 0.3315], ["Si", 0.1236, 0.1264, 0.2885], ["Si", 0.3764, 0.3736, 0.2885], ["Si", 0.1236, 0.6264, 0.2885], ["Si", 0.3764, 0.8736, 0.2885], ["Si", 0.6236, 0.1264, 0.2885], ["Si", 0.8764, 0.3736, 0.2885], ["Si", 0.6236, 0.6264, 0.2885], ["Si", 0.8764, 0.8736, 0.2885], ["Si", 0.9986, 0.0014, 0.2482], ["Si", 0.2514, 0.2486, 0.2482], ["Si", 0.9986, 0.5014, 0.2482], ["Si", 0.2514, 0.7486, 0.2482], ["Si", 0.4986, 0.0014, 0.2482], ["Si", 0.7514, 0.2486, 0.2482], ["Si", 0.4986, 0.5014, 0.2482], ["Si", 0.7514, 0.7486, 0.2482], ["Ge", 0.1236, 0.3736, 0.207], ["Si", 0.3764, 0.1264, 0.207], ["Ge", 0.1236, 0.8736, 0.207], ["Si", 0.3764, 0.6264, 0.207], ["Ge", 0.6236, 0.3736, 0.207], ["Si", 0.8764, 0.1264, 0.207], ["Ge", 0.6236, 0.8736, 0.207], ["Si", 0.8764, 0.6264, 0.207], ["Si", 0.9986, 0.2486, 0.1648], ["Ge", 0.2514, 0.0014, 0.1648], ["Si", 0.9986, 0.7486, 0.1648], ["Ge", 0.2514, 0.5014, 0.1648], ["Si", 0.4986, 0.2486, 0.1648], ["Ge", 0.7514, 0.0014, 0.1648], ["Si", 0.4986, 0.7486, 0.1648], ["Ge", 0.7514, 0.5014, 0.1648], ["Si", 0.1236, 0.1264, 0.1236], ["Si", 0.3764, 0.3736, 0.1236], ["Si", 0.1236, 0.6264, 0.1236], ["Si", 0.3764, 0.8736, 0.1236], ["Si", 0.6236, 0.1264, 0.1236], ["Si", 0.8764, 0.3736, 0.1236], ["Si", 0.6236, 0.6264, 0.1236], ["Si", 0.8764, 0.8736, 0.1236], ["Si", 0.0009, 0.9983, 0.0822], ["Si", 0.2551, 0.2464, 0.0825], ["Si", 0.0001, 0.5006, 0.0821], ["Si", 0.2469, 0.7512, 0.0827], ["Si", 0.4989, 0.0021, 0.0842], ["Si", 0.7509, 0.2522, 0.0837], ["Si", 0.5015, 0.4992, 0.0822], ["Si", 0.7518, 0.7479, 0.0822], ["Ge", 0.1243, 0.3653, 0.0416], ["Si", 0.3853, 0.128, 0.0408], ["Ge", 0.1219, 0.8737, 0.0376], ["Si", 0.377, 0.6281, 0.0434], ["Ge", 0.6282, 0.3748, 0.0394], ["Si", 0.8764, 0.1277, 0.0442], ["Ge", 0.6192, 0.8727, 0.0435], ["Si", 0.8789, 0.6294, 0.0392], ["Si", 0.9832, 0.2571, 0.0012], ["Ge", 0.2786, 0.9834, 0.9993], ["Si", 0.0198, 0.7262, 0.9961], ["Ge", 0.2334, 0.5169, 0.0026], ["Si", 0.5287, 0.2293, 0.9988], ["Ge", 0.7318, 0.0195, 0.0045], ["Si", 0.4799, 0.7664, 0.0026], ["Ge", 0.781, 0.4799, 0.996], ["O", 0.1711, 0.6436, 0.8969], ["Ga", 0.6262, 0.6245, 0.4773], ["O", 0.025, 0.3994, 0.9081], ["O", 0.2428, 0.088, 0.5194], ["Ga", 0.7752, 0.5199, 0.5733], ["Ga", 0.9211, 0.4112, 0.8158], ["O", 0.6234, 0.1181, 0.4292], ["O", 0.3027, 0.5251, 0.7053], ["O", 0.1187, 0.6203, 0.9877], ["Ga", 0.8975, 0.6891, 0.5124], ["O", 0.7549, 0.3862, 0.7017], ["Ga", 0.1724, 0.2824, 0.8248], ["O", 0.4613, 0.9485, 0.4558], ["O", 0.7614, 0.1556, 0.8258], ["O", 0.7959, 0.3302, 0.7759], ["Ga", 0.5687, 0.6669, 0.6305], ["O", 0.6242, 0.1262, 0.983], ["Ga", 0.0326, 0.7572, 0.9001], ["Ga", 0.6998, 0.4197, 0.6497], ["Ga", 0.8747, 0.4835, 0.9048], ["O", 0.2767, 0.3521, 0.571], ["Ga", 0.7259, 0.1265, 0.882], ["O", 0.9713, 0.7715, 0.7269], ["O", 0.2426, 0.05, 0.9537], ["Ga", 0.9034, 0.3785, 0.7285], ["O", 0.3987, 0.3583, 0.6375], ["Ga", 0.4161, 0.2233, 0.868], ["O", 0.6732, 0.6854, 0.5873], ["O", 0.1693, 0.8773, 0.8888], ["O", 0.6405, 0.5593, 0.7516], ["Ga", 0.55, 0.5582, 0.8017], ["Ga", 0.2851, 0.1837, 0.5599], ["O", 0.1734, 0.6378, 0.7695], ["O", 0.3647, 0.3834, 0.4239], ["O", 0.8486, 0.2042, 0.9046], ["O", 0.9706, 0.446, 0.4587], ["Ga", 0.5562, 0.6795, 0.9149], ["Ga", 0.993, 0.52, 0.6467], ["O", 0.3408, 0.2409, 0.8175], ["O", 0.383, 0.9482, 0.6063], ["O", 0.3825, 0.8628, 0.9845], ["O", 0.8378, 0.4878, 0.6271], ["O", 0.9547, 0.6782, 0.4622], ["O", 0.6257, 0.6902, 0.8233], ["Ga", 0.4332, 0.4371, 0.6845], ["Ga", 0.18, 0.4703, 0.901], ["O", 0.803, 0.4228, 0.8544], ["O", 0.7594, 0.5579, 0.5073], ["O", 0.0545, 0.0414, 0.4508], ["Ga", 0.0065, 0.6575, 0.7671], ["O", 0.0327, 0.9798, 0.6757], ["Ga", 0.3836, 0.3471, 0.7755], ["O", 0.6227, 0.4504, 0.5922], ["O", 0.0615, 0.2847, 0.5222], ["O", 0.8083, 0.9525, 0.9641], ["O", 0.0219, 0.4627, 0.6983], ["O", 0.187, 0.2711, 0.4574], ["O", 0.3905, 0.5125, 0.7905], ["Ga", 0.3056, 0.6744, 0.7349], ["Ga", 0.8107, 0.7211, 0.8525], ["O", 0.7643, 0.291, 0.4577], ["Ga", 0.116, 0.3996, 0.4858], ["O", 0.6479, 0.7634, 0.671], ["Ga", 0.0099, 0.2258, 0.9109], ["Ga", 0.8247, 0.4044, 0.4902], ["O", 0.5864, 0.2358, 0.8727], ["Ga", 0.1865, 0.4964, 0.5685], ["O", 0.9738, 0.7665, 0.952], ["O", 0.2626, 0.7455, 0.4605], ["O", 0.1804, 0.151, 0.6054], ["O", 0.8915, 0.3638, 0.9874], ["O", 0.4776, 0.3026, 0.9609], ["O", 0.9018, 0.1629, 0.6062], ["O", 0.3827, 0.0633, 0.8817], ["Ga", 0.7575, 0.1304, 0.6309], ["O", 0.7046, 0.737, 0.898], ["O", 0.5566, 0.9387, 0.5406], ["Ga", 0.9208, 0.0642, 0.7068], ["Ga", 0.224, 0.3103, 0.6287], ["Ga", 0.2509, 0.5723, 0.8159], ["O", 0.8346, 0.3635, 0.5441], ["Ga", 0.6324, 0.9375, 0.6706], ["O", 0.1939, 0.8696, 0.6322], ["O", 0.4576, 0.1825, 0.5738], ["O", 0.1627, 0.4508, 0.8417], ["O", 0.8098, 0.8314, 0.5271], ["Ga", 0.8812, 0.168, 0.7855], ["O", 0.6498, 0.0029, 0.6165], ["O", 0.0434, 0.1921, 0.9632], ["O", 0.6571, 0.9823, 0.8944], ["O", 0.2753, 0.4798, 0.9511], ["O", 0.3252, 0.7093, 0.8315], ["O", 0.2453, 0.7951, 0.7016], ["O", 0.9911, 0.904, 0.5926], ["Ga", 0.847, 0.8482, 0.7607], ["Ga", 0.5211, 0.3168, 0.6013], ["O", 0.4629, 0.7293, 0.7491], ["O", 0.2044, 0.2821, 0.681], ["O", 0.8916, 0.7407, 0.8011], ["O", 0.7051, 0.7305, 0.4466], ["Ga", 0.1049, 0.1328, 0.4931], ["O", 0.3182, 0.8124, 0.5336], ["O", 0.6489, 0.259, 0.6362], ["O", 0.9294, 0.6187, 0.8753], ["Ga", 0.448, 0.8654, 0.5021], ["O", 0.5777, 0.386, 0.8017], ["Ga", 0.9324, 0.2287, 0.5565], ["O", 0.9471, 0.2134, 0.7307], ["Ga", 0.3563, 0.8725, 0.662], ["O", 0.1895, 0.6688, 0.5779], ["Ga", 0.0829, 0.8096, 0.6819], ["O", 0.5567, 0.6938, 0.9693], ["O", 0.4882, 0.3461, 0.7294], ["O", 0.0459, 0.792, 0.5255], ["O", 0.4097, 0.7244, 0.6295], ["O", 0.1698, 0.5357, 0.5136], ["O", 0.9228, 0.6195, 0.5636], ["O", 0.5178, 0.9461, 0.819], ["O", 0.4445, 0.8056, 0.8983], ["O", 0.1334, 0.5863, 0.4213], ["O", 0.9533, 0.4995, 0.7711], ["O", 0.1069, 0.4417, 0.6145], ["Ga", 0.2214, 0.0364, 0.9008], ["Ga", 0.7793, 0.8761, 0.9185], ["Ga", 0.5539, 0.8158, 0.7915], ["Ga", 0.3086, 0.7994, 0.5895], ["O", 0.7702, 0.0441, 0.6804], ["O", 0.2141, 0.3499, 0.7661], ["Ga", 0.0299, 0.7334, 0.5906], ["O", 0.0045, 0.2637, 0.813], ["O", 0.8691, 0.8931, 0.4248], ["O", 0.7649, 0.5143, 0.9438], ["Ga", 0.687, 0.3099, 0.8345], ["Ga", 0.0951, 0.0121, 0.623], ["Ga", 0.2895, 0.7588, 0.8814], ["Ga", 0.1766, 0.4022, 0.7156], ["Ga", 0.5032, 0.9447, 0.873], ["O", 0.8985, 0.8549, 0.8786], ["O", 0.4988, 0.5355, 0.8986], ["Ga", 0.6498, 0.3899, 0.7464], ["O", 0.5482, 0.7269, 0.5114], ["O", 0.4778, 0.9508, 0.6877], ["O", 0.6828, 0.8271, 0.7507], ["Ga", 0.4247, 0.4235, 0.9295], ["O", 0.5354, 0.5103, 0.455], ["O", 0.1355, 0.1683, 0.8765], ["O", 0.958, 0.085, 0.5255], ["Ga", 0.6124, 0.6956, 0.7207], ["Ga", 0.5119, 0.0255, 0.5855], ["O", 0.0197, 0.6885, 0.6453], ["Ga", 0.9457, 0.9285, 0.5396], ["O", 0.3275, 0.3466, 0.8917], ["Ga", 0.193, 0.7184, 0.5098], ["Ga", 0.6561, 0.8024, 0.548], ["O", 0.8906, 0.0096, 0.7602], ["O", 0.5702, 0.5323, 0.6677]]}, "definitions": "The barrier for holes is the channel's valence edge less the insulator's, and that for electrons is the insulator's conduction edge less the channel's. By our own rule, the glass's valence edge passes over one filled level for every 20 anions, which in oxides usually puts it 0.2 to 0.7 eV under the highest, and with nitrogen can put it further. Its conduction edge passes over up to as many empty levels that are spread over fewer than ten atoms.", "notes_on_the_results": {"why_null": "Most of this design's stacks have no gap, so charge can cross their interfaces and pin the line-up. The mean barriers are left null, as are those of each stack with no gap."}, "run_times": ["r²SCAN and HSE06 on the channel's crystal in our DFT code (8 atoms): 120 s on 16 vCPUs (Intel Xeon).", "melt, quench and vibrations of the glass with PET-MAD, 6 runs (125 atoms): 2,142 to 2,286 s each on 4 vCPUs (AMD EPYC).", "r²SCAN relaxation of the glass in our DFT code, 6 runs (125 atoms): 135 to 645 s each on 16 vCPUs (AMD EPYC, Intel Xeon).", "levels of the glass in our DFT code, once with HSE06 and twice with dielectric-dependent PBE0, 6 runs (125 atoms): 434 to 827 s each on 16 vCPUs (AMD EPYC).", "melt and quench of the insulator on the channel with PET-MAD, 10 runs (244 atoms): 717 to 1,401 s each on 16 vCPUs (AMD EPYC, Intel Xeon).", "r²SCAN relaxation of the stack in our DFT code, 10 runs (244 atoms): 132 to 414 s each on 16 vCPUs (AMD EPYC, Intel Xeon)."]}